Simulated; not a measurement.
{"formula": "YPdSb", "space_group": "F-43m", "property": "point defect", "of": {"defect": "Ge on Sb's site"}, "method": {"name": "r²SCAN supercell at one k-point, searched from several starting structures in PBEsol, corrected for its size, and set against HSE06's band edges", "program": "VASP 6.6.1, with our DFT code for the band edges and the permittivity, and pydefect 0.10.1 for the correction", "known_error": "Twenty-four acceptors' levels were 0.26 eV from measured ones on average, and mostly too deep; formation energies were 0.5 eV off for Schottky and Frenkel pairs, nearly all in halides, and a like calculation of neutral oxygen vacancies was 0.8 eV off."}, "notes": ["Charges from +1 to −1 were calculated, in a supercell of 48 atoms whose images lie 11.4 Å apart. There, at one mean-value k-point, away from Γ, VASP relaxed eight defect structures with PBEsol, and then, with r²SCAN, the best at each charge that the defect held. A relaxation stops, often at its first step in the second functional, once it is predicted to gain under 4 meV more in the first or 8 meV in the second, and that gain is counted. One that runs out of steps may have up to 50 meV left. The size correction (after Kumagai and Oba) uses a static permittivity of 18.0.", "This method can miss carriers that trap themselves on low-spin Co in its oxides, so it may miss one on Pd here, and a shallow level may in truth be deep.", "Only the nearest neighbours are listed, so longer bonds may be left out."], "caution": "The crystal's structure or ground state is in some doubt; see the notes after the results.", "structure": {"cell": {"a": 6.575}, "sites": [["Y", "4a", 0, 0, 0], ["Pd", "4c", 0.25, 0.25, 0.25], ["Sb", "4b", 0.5, 0.5, 0.5]], "relaxed_in": "r²SCAN", "starting_structure": "a calculated one from the Materials Project"}, "values": {"host_band_gap_eV": 0.43, "stable_charges": [0, -1], "transition_levels": [{"charges": "0/-1", "above_valence_band_eV": 0.01, "below_conduction_band_eV": 0.42, "kind": "shallow acceptor"}], "formation_energy_with_fermi_level_at_valence_band_top_eV": {"0": 0.41, "-1": 0.42}, "formation_energy_with_fermi_level_in_mid_gap_eV": 0.2, "growth_for_these_energies": {"favours_the_defect": "most", "chemical_potentials_from_elements_at_0_K_eV": {"Ge": -0.18, "Sb": -0.77}, "in_equilibrium_with": ["solid YPdGe from the Materials Project"]}}, "ground_state": {"method": "r²SCAN", "program": "our DFT code", "energy_above_hull_meV_per_atom": 0, "magnetic_order": "none"}, "notes_on_the_results": {"notes": ["Aligned by the mean electrostatic potential, HSE06's valence-band top lies 0.12 eV below r²SCAN's, and its conduction-band bottom 0.01 eV above r²SCAN's, whose gap is 0.30 eV with the supercell's settings. These values leave out spin–orbit coupling, which narrows the ground state's gap by 0.08 eV. Unless it is said below, a deep level stays put while those edges move, so its depth changes by that edge's shift.", "The level (0/−1) is shallow: no deeper state of its hole was found by a search that began in PBEsol, and a hydrogen-like model with a calculated band mass of 0.33 free-electron masses binds it by roughly 0.014 eV.", "At a charge of −1, it has 4 Pd at 2.82 Å and 6 Y at 3.22 Å, where Sb had 4 Pd at 2.85 Å and 6 Y at 3.29 Å.", "With the Fermi level less than 0.02 eV below the conduction-band bottom its energy is below zero, so it would form until it had pushed the Fermi level back.", "The remaining notes are on the crystal's structure and ground state.", "Without spin–orbit coupling, a narrow gap in r²SCAN of a compound of Sb, Te, Hg or Tl can be too wide as well as too narrow."]}, "run_times": {"this_property": ["Our DFT code, r²SCAN single point (3 atoms, 5×5×5 k-mesh): 2 s on 4 vCPUs (AMD EPYC 9R45).", "Our DFT code, HSE06 single point with band energies (3 atoms, 6×6×6 k-mesh, bands at 1 k-point): 12 s on 16 vCPUs (AMD EPYC).", "Our DFT code, r²SCAN single point with band energies (3 atoms, 7×7×7 k-mesh, bands at 4 k-points): 3 s on 4 vCPUs (AMD EPYC).", "Our DFT code, r²SCAN DFPT Γ-point phonons, permittivity and Born charges with their ground state (3 atoms, 7×7×7 k-mesh, further k-points of its own for the field's response): 26 s on 4 vCPUs (AMD EPYC).", "pydefect, finite-size charge corrections, 7 runs: 2 s each on 4 vCPUs (Intel Xeon), summing to 14 s.", "Its runs, timed or not, include those on the perfect crystal, and any on an element, but not those behind its hull of competing phases."]}}